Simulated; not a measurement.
{"formula": "TiTcCoGe", "space_group": "F-43m", "property": "effective masses", "method": {"name": "r²SCAN without spin–orbit coupling or phonons, as the bare bands' conductivity masses, averaged over each edge's carriers at 300 K", "program": "The DFT code and BoltzTraP2 26.3.1", "known_error": "We have no test on the edges of a gap that may lie between d levels, whose masses depend strongly on the functional."}, "notes": ["The distance to the next band is the least at one k-point, among the states within 0.1 eV of the edge.", "The remaining notes are on the crystal's structure and ground state.", "r²SCAN puts the magnetic metals Cr, Fe and Co too low in energy beside many of their compounds, so one that has been made can seem unstable, most of all where that element is among its competing phases.", "In an intermetallic compound, boride, carbide or silicide of a transition metal, the gap in r²SCAN can be too wide as well as too narrow."], "caution": "Some of these results are doubtful; see the notes after them.", "structure": {"cell": {"a": 5.943}, "sites": [["Ti", "4a", 0, 0, 0], ["Tc", "4c", 0.25, 0.25, 0.25], ["Co", "4d", 0.75, 0.75, 0.75], ["Ge", "4b", 0.5, 0.5, 0.5]], "relaxed_in": "r²SCAN", "starting_structure": "a calculated one from the Open Quantum Materials Database"}, "values": {"electron_mass_mₑ": 0.88, "electron_density_of_states_mass_mₑ": 4.8, "effective_density_of_conduction_states_at_300_K_per_cm3": 2.6e+20, "conduction_bottom_at": "Γ", "distance_to_the_next_conduction_band_eV": 0.0, "hole_mass_mₑ": 0.24, "hole_density_of_states_mass_mₑ": 0.56, "effective_density_of_valence_states_at_300_K_per_cm3": 1.1e+19, "valence_top_at": "Γ", "distance_to_the_next_valence_band_eV": 0.0}, "ground_state": {"method": "r²SCAN", "program": "dft", "energy_above_hull_meV_per_atom": 69, "magnetic_order": "none"}, "notes_on_the_results": {"notes": ["Two bands meet at the conduction bottom, to within 5 meV.", "Three bands meet at the valence top, to within 5 meV.", "The gap of these bands, 0.14 eV, is well under HSE06's with spin–orbit coupling, 0.87, but HSE06 can overstate the gaps of such compounds, so either may be the nearer."]}, "run_times": {"this_property": ["r²SCAN single point with band energies, 7 runs (4 atoms, 432 k-points): from 6 s (bands at 1 k-point) to 17 s (bands at 320 k-points) on 4 vCPUs, summing to 75 s.", "BoltzTraP2, band interpolation and Boltzmann transport (4 atoms, 5 bands, 625 irreducible k-points): 38 s on 4 vCPUs (AMD EPYC).", "Together these used 7.5 vCPU-minutes."]}}